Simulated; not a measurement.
{"material": "amorphous Si₈₄Zr₁₆ oxynitride with 29% N", "family": "silicate glasses and oxynitrides", "design": {"base": "Si", "second": "Zr", "second_percent": 16, "third": null, "third_percent": 0, "fourth": null, "fourth_percent": 0, "nitrogen": 29}, "nominal_atomic_percent": {"N": 18.44, "O": 45.15, "Si": 30.58, "Zr": 5.83}, "method": "One cell of this glass, which learned potentials quenched from the melt and DFT then relaxed. One cell's values scatter about the glass's. Springs kept the hot anions from pairing. So fast a quench leaves more disorder than a real glass has, and the composition may really crystallise or unmix. VASP then calculated the cells in r²SCAN+rVV10 at one k-point, without spin. A learned potential proposes how the ions follow a strain or a field, and directions in which it slides are pinned. That can leave one cell's modulus a fifth too high. The moduli are Voigt's averages, an upper bound. Neighbours are counted within 1.32 times the cation's usual distance to its three nearest anions, and their means are over the cations. The mean bond length averages each kind of bond's median. The formation energy is from the elements' crystals and molecules, with no correction. The electrons' responses are plain r²SCAN's. The spectrum is of independent electrons on a finer mesh, with the empty bands raised by HSE06's shift. Tauc's line is fitted where α is 30,000 to 200,000 per cm, and no gap is given where it ends well below the cells' lowest transitions. The index is at 633 nm, from ε∞ in a finite field, with that spectrum's dispersion.", "check_against_measurements": {"summary": "Against measurements on dense films and bulk glasses of oxides and oxynitrides, this method's mean error, and its root-mean-square error in a change, were: density 1% low and 5% (45 cases); Young's modulus 18% low and 21% (29 cases); index 1% high and 3% (34 cases); dielectric constant κ 3% low and 37% (76 cases); Tauc gap 13% low and 23% (31 cases, and 1 with no value). Over amorphous materials of all sorts, they were 1% high and 2% for 50 bond lengths, and 1% high and 13% for 53 coordination numbers. No formation energy or thermal conductivity was compared.", "properties": {"density": {"bar": "met", "least_change_taken_as_resolved": "12%"}, "Young's modulus": {"bar": "missed, with an error in a change of 21% (23% among films), against a bar of 11% and 64% for predicting no change", "least_change_taken_as_resolved": "26%"}, "refractive index": {"bar": "missed, with an error in a change of 4.1% among films, against a bar of 3.5% and 19% for predicting no change", "least_change_taken_as_resolved": "7%"}, "dielectric constant κ": {"bar": "missed, with an error in a change of 37% (45% among films), against a bar of 15% and 90% for predicting no change", "least_change_taken_as_resolved": "57%"}, "Tauc gap": {"bar": "missed, with an error in a change of 23%, against a bar of 9% and 39% for predicting no change", "least_change_taken_as_resolved": "26%"}, "mean bond length": {"bar": "missed, with an error in a change of 2.7% among films, against a bar of 2% and 22% for predicting no change", "least_change_taken_as_resolved": "4%"}, "mean coordination number": {"bar": "missed, with an error in a change of 13% (15% among films), against a bar of 10% and 69% for predicting no change", "least_change_taken_as_resolved": "17%"}}}, "atoms_in_the_cell": {"N": 18, "O": 43, "Si": 30, "Zr": 5}, "density_g_per_cm3": 2.91, "youngs_modulus_gpa": 113.266, "mean_coordination": 4.229, "mean_bond_length_angstrom": 1.758, "formation_energy_ev_per_atom": -2.405, "static_dielectric_constant": 6.277, "refractive_index": 1.728, "tauc_gap_ev": 4.17, "bulk_modulus_gpa": 75.623, "shear_modulus_gpa": 45.293, "electronic_dielectric_constant": 2.919, "hse06_gap_between_levels_at_gamma_ev": 4.531, "failures": [], "structure_from_the_learned_potential": {"cubic_cell_side_angstrom": 10.873, "positions_angstrom": {"N": [[6.314, 1.468, 7.432], [3.729, 0.969, 7.974], [7.279, 0.381, 2.673], [10.323, 3.091, 8.085], [4.267, 2.074, 5.686], [4.969, 9.747, 2.408], [0.611, 5.213, 6.563], [2.283, 3.49, 7.185], [9.025, 3.53, 10.153], [5.326, 4.739, 1.591], [6.251, 7.332, 10.855], [7.439, 9.564, 0.419], [7.622, 8.73, 4.929], [0.199, 2.331, 5.54], [4.162, 5.489, 10.425], [4.443, 1.408, 2.932], [6.236, 3.241, 10.128], [2.101, 4.189, 1.644]], "O": [[1.393, 6.212, 0.084], [3.655, 2.814, 10.867], [9.129, 6.419, 5.738], [9.782, 10.05, 8.605], [4.139, 7.761, 4.381], [7.799, 8.662, 7.539], [10.397, 7.768, 7.512], [10.298, 1.128, 10.295], [1.784, 0.033, 6.217], [8.977, 3.735, 4.264], [10.529, 5.632, 2.089], [3.453, 5.9, 6.107], [1.097, 0.695, 8.562], [2.499, 9.164, 2.786], [1.028, 3.229, 10.287], [2.624, 9.496, 8.388], [9.296, 5.583, 8.166], [5.553, 9.776, 6.902], [0.88, 9.627, 10.336], [4.335, 7.236, 1.824], [5.355, 5.477, 4.307], [7.523, 3.778, 7.805], [8.694, 7.148, 1.123], [5.53, 10.384, 9.421], [7.681, 3.491, 1.714], [7.853, 1.307, 0.235], [4.777, 3.569, 7.94], [1.776, 1.45, 1.191], [2.333, 6.03, 8.472], [8.09, 6.149, 3.435], [3.357, 10.201, 0.144], [3.152, 7.873, 10.214], [2.161, 1.169, 3.99], [6.564, 2.903, 4.813], [8.841, 7.828, 9.675], [5.989, 0.283, 4.836], [9.682, 7.897, 3.51], [10.775, 10.726, 4.367], [8.63, 1.132, 5.107], [5.835, 7.249, 6.332], [2.041, 6.41, 2.78], [9.493, 10.497, 1.913], [3.048, 3.649, 4.104]], "Si": [[8.948, 4.065, 8.522], [6.234, 2.97, 8.385], [3.943, 8.45, 2.925], [3.706, 2.544, 7.216], [9.203, 8.572, 8.31], [5.708, 0.25, 3.203], [2.727, 6.294, 10.005], [0.96, 0.796, 5.057], [6.663, 8.686, 6.391], [10.169, 6.244, 6.976], [9.485, 2.435, 4.954], [2.331, 0.072, 7.727], [7.698, 2.914, 0.195], [5.3, 0.14, 7.969], [3.533, 2.13, 4.179], [2.293, 5.253, 7.059], [2.116, 2.9, 0.59], [5.939, 1.678, 5.689], [9.377, 6.67, 2.433], [10.488, 2.66, 9.774], [4.741, 6.586, 5.351], [1.224, 5.619, 1.609], [0.59, 3.442, 6.847], [0.041, 10.757, 9.495], [8.072, 0.036, 1.222], [5.178, 6.283, 0.722], [7.838, 7.97, 0.051], [8.524, 7.364, 4.602], [4.828, 3.934, 0.045], [2.444, 9.311, 9.999]], "Zr": [[3.545, 5.103, 2.934], [2.94, 0.118, 2.068], [5.407, 9.3, 0.206], [7.029, 4.224, 3.426], [8.828, 10.357, 3.841]]}}, "structure_relaxed_by_dft": {"cubic_cell_side_angstrom": 10.85, "positions_angstrom": {"N": [[6.304, 1.468, 7.416], [3.726, 0.971, 7.978], [7.258, 0.389, 2.647], [10.301, 3.097, 8.058], [4.255, 2.049, 5.68], [4.956, 9.728, 2.401], [0.613, 5.211, 6.538], [2.28, 3.487, 7.17], [9.012, 3.538, 10.129], [5.322, 4.707, 1.605], [6.23, 7.307, 10.834], [7.415, 9.53, 0.428], [7.578, 8.709, 4.904], [0.196, 2.317, 5.525], [4.146, 5.461, 10.42], [4.433, 1.418, 2.919], [6.226, 3.235, 10.11], [2.109, 4.177, 1.641]], "O": [[1.386, 6.192, 0.074], [3.656, 2.775, 0.002], [9.105, 6.412, 5.719], [9.746, 10.052, 8.599], [4.15, 7.76, 4.383], [7.792, 8.664, 7.514], [10.387, 7.778, 7.484], [10.285, 1.146, 10.289], [1.803, 0.035, 6.203], [8.95, 3.752, 4.28], [10.5, 5.595, 2.079], [3.444, 5.891, 6.079], [1.095, 0.695, 8.543], [2.487, 9.134, 2.774], [1.049, 3.229, 10.242], [2.622, 9.465, 8.377], [9.285, 5.59, 8.142], [5.526, 9.75, 6.898], [0.873, 9.603, 10.321], [4.333, 7.202, 1.844], [5.353, 5.471, 4.297], [7.504, 3.79, 7.789], [8.665, 7.106, 1.114], [5.538, 10.373, 9.415], [7.692, 3.474, 1.709], [7.835, 1.301, 0.206], [4.774, 3.573, 7.919], [1.743, 1.442, 1.194], [2.339, 6.032, 8.445], [8.054, 6.13, 3.422], [3.35, 10.199, 0.143], [3.156, 7.856, 10.222], [2.153, 1.172, 3.976], [6.534, 2.89, 4.794], [8.83, 7.811, 9.652], [5.984, 0.269, 4.824], [9.652, 7.873, 3.495], [10.75, 10.687, 4.361], [8.596, 1.131, 5.075], [5.83, 7.224, 6.342], [2.02, 6.398, 2.775], [9.481, 10.483, 1.9], [3.03, 3.653, 4.121]], "Si": [[8.933, 4.073, 8.5], [6.227, 2.967, 8.369], [3.94, 8.434, 2.924], [3.701, 2.54, 7.206], [9.189, 8.568, 8.293], [5.696, 0.257, 3.191], [2.73, 6.276, 9.982], [0.959, 0.786, 5.048], [6.643, 8.672, 6.378], [10.156, 6.25, 6.951], [9.461, 2.433, 4.939], [2.338, 0.069, 7.719], [7.692, 2.91, 0.186], [5.294, 0.143, 7.963], [3.528, 2.132, 4.175], [2.289, 5.245, 7.036], [2.112, 2.884, 0.586], [5.929, 1.662, 5.679], [9.353, 6.639, 2.423], [10.473, 2.67, 9.743], [4.742, 6.573, 5.347], [1.214, 5.597, 1.599], [0.593, 3.438, 6.822], [0.038, 10.747, 9.487], [8.057, 0.04, 1.201], [5.172, 6.252, 0.736], [7.817, 7.943, 0.047], [8.486, 7.345, 4.586], [4.817, 3.908, 0.055], [2.439, 9.292, 9.99]], "Zr": [[3.525, 5.104, 2.948], [2.917, 0.125, 2.081], [5.385, 9.27, 0.209], [6.996, 4.206, 3.409], [8.804, 10.33, 3.819]]}}, "run_times": ["melt and quench on the learned potential PET-MAD-S 1.6, 6 runs (96 to 99 atoms): 6,480 to 7,630 s each on 4 vCPUs (AMD EPYC).", "r²SCAN+rVV10 relaxation in VASP, 6 runs (96 to 99 atoms): 170 to 270 s each on 16 vCPUs (AMD EPYC, Intel Xeon).", "r²SCAN response to a field in VASP, 4 runs (96 to 99 atoms): 955 to 1,835 s each on 16 vCPUs (AMD EPYC).", "r²SCAN+rVV10 force constants in VASP, 4 runs (96 to 99 atoms): 375 to 426 s each on 16 vCPUs (AMD EPYC, Intel Xeon).", "r²SCAN+rVV10 elastic constants in VASP, 6 runs (96 to 99 atoms): 556 to 1,117 s each on 16 vCPUs (AMD EPYC, Intel Xeon).", "HSE06 levels in VASP, 4 runs (96 to 99 atoms): 94 to 175 s each on 16 vCPUs (AMD EPYC, Intel Xeon).", "r²SCAN optical spectrum in VASP, 4 runs (96 to 99 atoms): 395 to 665 s each on 16 vCPUs (AMD EPYC, Intel Xeon)."]}